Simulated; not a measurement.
{"formula": "Pt2Ag3Au4", "space_group": "C2/m", "property": "Mössbauer parameters", "of": {"nucleus": "197Au"}, "method": {"name": "r²SCAN", "program": "dft", "known_error": "Those of linear gold(I) were 11 to 38% too small, and those of square-planar gold(III) up to 1.9 mm/s off, most of all where the measured one is near zero."}, "notes": ["Spin–orbit coupling is left out, which can move the gradients at and beside Pt and Au. In our tests it moved some heavy elements' by next to nothing, and Bi's in Bi₂Se₃ by over half."], "values": {"sites": {"Au1": {"isomer_shift_mm_per_s": null, "quadrupole_splitting_mm_per_s": 0.56, "Vzz_1e21_V_per_m2": 5.29, "asymmetry": 0.15, "Vzz_axis": "at 52° to its shortest bond (to Pt)"}, "Au2": {"isomer_shift_mm_per_s": null, "quadrupole_splitting_mm_per_s": 0.87, "Vzz_1e21_V_per_m2": 7.91, "asymmetry": 0.46, "Vzz_axis": "along b"}}}, "structure": {"cell": {"a": 12.268, "b": 4.139, "c": 6.297, "beta": 108.5}, "sites": [["Pt", "4i", 0.3311, 0, 0.9969], ["Ag", "2a", 0, 0, 0], ["Ag", "4i", 0.1118, 0, 0.6692], ["Au", "4i", 0.2241, 0, 0.3289], ["Au", "4i", 0.4467, 0, 0.6728]], "relaxed_in": "r²SCAN", "starting_structure": "a calculated one from the Alexandria database"}, "ground_state": {"method": "r²SCAN", "program": "dft", "energy_above_hull_meV_per_atom": 30, "magnetic_order": "none"}, "notes_on_the_results": {"notes": ["The parameters are for atoms at rest. Velocities are for the γ ray of 77.3 keV. The splitting has the sign of eQVzz, for the ground level's tabulated quadrupole moment Q of +547 mb (Stone, IAEA, INDC(NDS)-0833, 2021). A site's number counts its element's sites in the structure's order.", "At Au1 the isomer shift comes out as −0.04 mm/s.", "At Au2 the isomer shift comes out as +0.26 mm/s.", "By Löwdin's projections in the DFT code, Au1's d orbitals hold 9.76 electrons, and dxy + dx²−y² − (dxz + dyz)/2 − dz² is −0.01, with z along the axis of Vzz; Au2's d orbitals hold 9.77 electrons, and dxy + dx²−y² − (dxz + dyz)/2 − dz² is −0.02, with z along the axis of Vzz. These counts move charge from anions to cations, so they compare only between sites with like neighbours, and to about 0.03 electron. A positive imbalance makes Vzz more positive, but uneven p orbitals, which aren't counted, often outweigh it.", "The isomer shift is against a source in Pt, from the density at the nucleus by a straight line that is fitted to the measured shifts of 12 sites. It misses those by nearly a fifth of their range, so the shift isn't given as a value."]}, "run_times": {"this_property": ["r²SCAN single point with electric field gradients (9 atoms, 2,640 k-points): 86 s on 16 vCPUs (Intel Xeon).", "r²SCAN single point with electric field gradients on a coarser k-mesh as a check (9 atoms, 1,350 k-points): 52 s on 16 vCPUs (Intel Xeon).", "r²SCAN single point (9 atoms, 640 k-points): 18 s on 16 vCPUs (AMD EPYC).", "Together these used 42 vCPU-minutes."]}}